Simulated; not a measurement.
{"formula": "Nd5Sb3", "space_group": "P6_3/mcm", "property": "relaxed structure and formation energy", "method": {"name": "r²SCAN+rVV10", "program": "our DFT code", "known_error": "On compounds with a large volume per atom in our tests, it missed measured formation enthalpies by 0.06 eV per atom and volumes by 1.7% on average. Its competing phases and elements may have used one too. Put on one zero, their energies agreed within 0.13 meV per atom in nine of ten, but about one magnetic run in fifty ended in another state."}, "notes": ["A learned potential took the relaxation's first steps, and DFT finished it. No distortion of lower symmetry was looked for, except any that an order of spins or orbitals brings, so the crystal may be unstable against one.", "The values with spin–orbit coupling rest on a further run, with no atom moved. All the others leave it out. The coupling's change in the states at the Fermi level is from a coarse mesh of k-points, which in our tests left it up to 0.06 per eV per atom off.", "The hull is built from a list of measured and predicted phases of these elements, in the same method. Most of those were relaxed by a learned potential and then loosely by DFT, which in a few left the potential's cell as it was.", "The states at the Fermi level are averaged over about 0.1 eV.", "A label such as Nd1 counts that element's sites, in the structure's order.", "The formation energy is relative to double hcp Nd and rhombohedral Sb.", "Nd is calculated as trivalent, with its 4f electrons held in the core, so their moment and levels are left out. Its PAW file is pslibrary's, regenerated with an added f projector that was set by agreement with VASP.", "Holding 4f in the core leaves false steps in formation energy from one lanthanide to the next. The energy above the hull mostly cancels these steps. A frozen 4f shell overstates the lanthanides' contraction. In our r²SCAN tests against measured cells, insulators' volumes were typically 2% too large with Pr or Nd and 1 to 2% too small with Dy to Tm, against 0.5% too large with Y, La or Lu.", "Its values with spin–orbit coupling are our DFT code's without it, plus the changes that VASP finds in r²SCAN, since our DFT code can't add it with our PAW files that hold 4f electrons in the core."], "caution": "Some of these results are doubtful; see the notes after them.", "values": {"formation_energy_eV_per_atom": -1.163, "energy_above_hull_meV_per_atom": 0, "band_gap_eV": 0.0, "states_at_fermi_level_per_eV_per_atom": 0.84, "unenhanced_sommerfeld_coefficient_mJ_per_K2_per_mol_of_atoms": 1.98, "density_g_per_cm3": 7.44, "volume_Å3_per_atom": 30.32, "magnetic_order_without_4f_moments": "none", "list_of_orders": [{"order": "parallel spins (0.2 μB on Nd)", "energy_meV_per_magnetic_atom": -8.9}, {"order": "no moments", "energy_meV_per_magnetic_atom": 0}], "formation_energy_with_spin_orbit_eV_per_atom": -1.159, "band_gap_with_spin_orbit_eV": 0.0, "states_at_fermi_level_with_spin_orbit_per_eV_per_atom": 0.84, "dimensions_of_bonding": 3, "is_polar": false, "nearest_neighbours_Å": {"Nd–Sb": 3.15, "Nd–Nd": 3.24}, "neighbours": {"Nd1": "8 Nd (2 at 3.24 and 6 at 3.90 Å) and 6 Sb at 3.31 Å", "Nd2": "5 Sb (2 at 3.15, 1 at 3.39 and 2 at 3.47 Å) and 10 Nd (4 at 3.90, 4 at 3.99 and 2 at 4.04 Å)", "Sb": "9 Nd at 3.15 to 3.47 Å"}, "shortest_distances_of_other_pairs_Å": {"Sb–Sb": 3.88}, "lowest_mixture_of_other_formulas": [{"formula": "Nd2Sb", "space_group": "I4/mmm", "share_of_atoms": 0.562, "formation_energy_eV_per_atom": -1.039, "structure_is_from": "the Materials Project"}, {"formula": "Nd4Sb3", "space_group": "I-43d", "share_of_atoms": 0.438, "formation_energy_eV_per_atom": -1.275, "structure_is_from": "the Materials Project"}], "energy_above_that_mixture_meV_per_atom": -21}, "structure": {"cell": {"a": 9.304, "c": 6.471}, "sites": [["Nd", "4d", "1/3", "2/3", 0], ["Nd", "6g", 0.2509, 0, 0.25], ["Sb", "6g", 0.6151, 0, 0.25]], "relaxed_in": "r²SCAN+rVV10", "before_relaxation": {"source": "a calculated one from the Materials Project", "space_group": "P6_3/mcm", "cell": {"a": 9.344, "c": 6.536}, "sites": [["Nd", "4d", "1/3", "2/3", 0], ["Nd", "6g", 0.251, 0, 0.25], ["Sb", "6g", 0.6146, 0, 0.25]]}}, "notes_on_the_results": {"notes": ["Learned potentials relaxed some other structures of this formula and put them higher, and DFT didn't calculate them, so one may still be lower. The nearest is in space group Pnma, and is estimated to lie about 20 meV per atom higher.", "The relaxed crystal is itself among the listed phases, one from the Materials Project, and the Materials Project or the COD lists a sample in its space group.", "This is the lowest state found from 14 collinear starts. The list's distances and energies, per magnetic atom, are from rougher runs with fewer k-points, on the structure relaxed from parallel spins. The differences below zero are too small for those runs to tell, and weren't followed up. The atoms that count as magnetic here are 2/5 of the Nd."]}, "run_times": {"relaxation_and_ground_state": ["Our DFT code, r²SCAN+rVV10 single point, 2 runs (16 atoms): 18 s (96 k-points, light settings) and 67 s (36 k-points, spin-polarised) on 4 vCPUs (AMD EPYC).", "Our DFT code, r²SCAN+rVV10 single point, 35 runs: from 9 s (16 atoms, 216 k-points) to 6.0 min (32 atoms, 144 k-points, spin-polarised) on 16 vCPUs (AMD EPYC), summing to 45 min.", "Our DFT code, r²SCAN+rVV10 relaxation, 3 runs (16 atoms): from 16 s (96 k-points, 4 steps) to 89 s (288 k-points, spin-polarised, 3 steps) on 16 vCPUs (AMD EPYC), summing to 2.7 min.", "Our DFT code, r²SCAN+rVV10 single point, 2 runs (16 atoms, 216 k-points, spin-polarised): 4.0 to 4.5 min each on 16 vCPUs (AMD EPYC).", "Our DFT code, r²SCAN+rVV10 single point with band energies (16 atoms, 150 k-points, bands at 68 k-points): 21 s on 16 vCPUs (AMD EPYC)."]}}